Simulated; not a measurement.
{"formula": "SrZnOS", "space_group": "P6_3mc", "property": "piezoelectric response", "method": {"name": "r²SCAN, from the Berry phases and stresses of strained cells, the Born charges and the vibrations at Γ, at 0 K", "program": "dft", "known_error": "In our tests of r²SCAN on three crystals like wurtzite, d₃₃ was 2 to 20% from the measured one, and a soft crystal's coefficients, or those whose electrons' and atoms' parts largely cancel, can be much further off."}, "notes": ["The coefficients are the independent ones of one domain, in Voigt's notation, with x along a and y in the plane of a and b. e is for a held strain, and d for a free crystal. Both change sign in the inverted crystal.", "The remaining notes are on the crystal's structure and ground state.", "The gap in r²SCAN is typically 20 to 30% too narrow, by our tests."], "structure": {"cell": {"a": 3.911, "c": 11.575}, "sites": [["Sr", "2b", "1/3", "2/3", 0], ["Zn", "2a", 0, 0, 0.2307], ["O", "2a", 0, 0, 0.0678], ["S", "2b", "1/3", "2/3", 0.3038]], "relaxed_in": "r²SCAN", "starting_structure": "a calculated one, made by putting other elements into a structure from the Materials Project or the Crystallography Open Database and relaxing it with the learned potential PET-OMat"}, "values": {"largest_longitudinal_e_C_per_m2": 0.44, "largest_longitudinal_d_pC_per_N": 8.2, "largest_shear_d_pC_per_N": 12.7, "size_of_hydrostatic_d_pC_per_N": 1.1, "largest_longitudinal_g_mV_m_per_N": 94.4, "largest_thickness_coupling_k2_percent": 1.8, "largest_shear_thickness_coupling_k2_percent": 5.6, "largest_clamped_film_e31f_C_per_m2": 0.6, "largest_harvesting_figure_GPa": 4.5, "e_C_per_m2": {"e15": 0.43, "e31": 0.43, "e33": -0.35}, "d_pC_per_N": {"d15": 12.1, "d31": 4.7, "d33": -8.2}, "elastic_constants_GPa": {"C11": 122, "C12": 54.2, "C13": 47.3, "C33": 96.5, "C44": 35.6}}, "ground_state": {"method": "r²SCAN", "program": "dft", "energy_above_hull_meV_per_atom": 0, "magnetic_order": "none"}, "notes_on_the_results": {"notes": ["The longitudinal e is largest in size along any direction 59° from c, at +0.44 C/m². Of that, −0.18 comes from the electrons with the atoms held, and +0.62 from the atoms' shifts, to which the vibration at 214 cm⁻¹ (75% S and 23% Zn, by kinetic energy) gives +0.32.", "A plate's most nearly longitudinal thickness vibration has a coupling k² of up to 1.8%, with the plate's normal along any direction 57° from c. Along it, the static permittivity with the cell held is 10.2, and the stiffness against stretching is 118 GPa. A shear thickness vibration's k² is up to 5.6%, with the normal along any direction 28° from c. Its motion is along (x, y, z) = (0.83, 0.00, −0.56) if the normal lies between x and z, with an e of 0.40 C/m² in size and a stiffness at zero field of 31.6 GPa. The static permittivity along that normal is 9.4.", "In a film that its substrate holds in the plane, the transverse coefficient e₃₁,f, which is the charge on its faces for a stretch in the plane, is up to 0.60 C/m² in size, with the film's normal along c. With that normal, e₃₁,f is +0.60 C/m² for any stretch in the plane. Of the +0.60, −0.36 comes from the electrons with the atoms held, and +0.96 from the atoms' shifts. The harvesting figure e₃₁,f²/ε is up to 4.5 GPa, with the normal along c, where the film's relative permittivity is 9.2.", "In size, the largest longitudinal d is 8.2 pC/N, along c. The largest voltage coefficient g of a plate with electrodes on its faces, which is d over the free crystal's permittivity, both along its normal, is 94.4 mV m/N, along c. The largest shear coefficient of any cut is 12.7 pC/N in size, with the field along any direction 30° from c, and the shear in a plane that contains the field. The hydrostatic coefficient, which is the polarisation that an equal pressure on all sides gives, is 1.1 pC/N in size. For a field along the polar axis, in whichever sense gives the larger result, the least of the three principal strain coefficients is −4.7 pC/N."]}, "run_times": {"this_property": ["r²SCAN DFPT Γ-point phonons, permittivity and Born charges with their ground state (8 atoms, 72 k-points, further k-points of its own for the field's response): 4 s on one H100 GPU.", "r²SCAN single point with Berry-phase polarisation, 5 runs (8 atoms, 147 k-points): 7 to 13 s each on 4 vCPUs (AMD EPYC), summing to 48 s.", "Together these used 3.2 vCPU-minutes and 4 s of an H100."]}}